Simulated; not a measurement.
{"material": "amorphous CaO on GaSb", "family": "amorphous insulators on silicon, germanium and other cubic channels", "design": {"channel": "GaSb", "host": "Ca", "guest": null, "share": 0.1, "nitrogen": 0}, "what": "band alignment of amorphous CaO and GaSb(001), as the mean of 10 stacks", "method": "A stack is periodic, with two abrupt interfaces on GaSb(001), and has no native oxide, interlayer, hydrogen or fixed charge. Both of the channel's faces end in Ga. The insulator has just enough extra anions to take the electrons of the faces' cut bonds. The insulator was melted and quenched between the faces by the learned potential PET-MAD, with every mass set to 25 u, under restraints that keep the channel whole, its back bonds free of anions, the anions apart and the film unpolarised. Then r²SCAN relaxed it for up to about eight steps at one k-point, with the channel's inner planes held, and lined up the two sides by the potentials at their atoms. The insulator's edges are medians over 6 cells of the glass alone, which PET-MAD quenched and r²SCAN relaxed. They are from PBE0 with 1/ε∞ of exact exchange, in one snapshot of PET-MAD's zero-point and 300 K vibrations. The channel's edges are HSE06's at r²SCAN's lattice, with the valence edge raised as spin–orbit coupling raises r²SCAN's. The code is our DFT code, but for the channel's lattice and spin–orbit shift and the glass's ε∞, which are VASP's. The optical permittivity is from r²SCAN in VASP.", "check_against_measurements": {"summary": "This method failed its check, against internal photoemission from one group on 12 channels and photoemission from seven groups on silicon. Between channels, a change in the insulator's conduction edge over the channel's valence edge was 0.68 eV off (root mean square), where 0.5 was allowed and predicting no change gives 0.70. A change of insulator was 0.69 eV off for electrons, against 0.64, and 0.87 for holes, against 0.92. Without silica, both were about twice as far off as predicting no change. Against internal photoemission, the conduction edges of insulators other than silica lay 0.5 eV too low on silicon, on average, and 0.5 eV too high on germanium. Barriers for holes were 0.7 eV too high on average, and Al₂O₃'s and HfO₂'s on silicon 0.9 to 2.3 eV too high. Nine of the alloy channels weren't compared, SiGe among them. The channel's gap, which the barrier for electrons subtracts, is unchecked, as are the density, the permittivity and the bonds.", "properties": {}}, "caveats": ["The potential feels no long-range field, and it sets where the ions near the interface end up, and so the interface's dipole. Melting eight pairs again in r²SCAN moved their mean barriers by up to 0.7 eV, and the standard errors leave that out.", "A stack has a gap if r²SCAN gives it over 0.3 eV at its one k-point. The others are averaged in, and the mean is unsound if they are the majority.", "By our own rule, a cell is partly crystallised if its cations' strongest Bragg peak is over half a perfect crystal's. Glassy ones have 0.15 to 0.4 of it, and some lie between.", "The hybrid's gaps of these glasses can miss those of real films by about 2 eV either way. Silica's is 9.9 eV against a measured 8.9 (Afanas'ev and Stesmans, 2000)."], "percent_of_stacks_with_a_gap": 100.0, "channel_gap_ev": 0.516, "values": {"electron_barrier_ev": 1.377, "hole_barrier_ev": 2.875, "insulator_gap_ev": 4.768}, "standard_errors_of_sampling": {"electron_barrier_ev": 0.171, "hole_barrier_ev": 0.09, "insulator_gap_ev": 0.131}, "standard_deviation_between_stacks_ev": 0.266, "with_the_glass_edges_from": {"r2scan": {"electron_barrier_ev": 0.842, "hole_barrier_ev": 1.6}, "hse06": {"electron_barrier_ev": 1.072, "hole_barrier_ev": 2.282}, "dielectric_dependent_pbe0_at_rest": {"electron_barrier_ev": 1.542, "hole_barrier_ev": 3.029}}, "partly_crystallised_but_counted_with_the_rest": {"stacks": "0 of 10", "cells_of_the_glass": "2 of 6"}, "definitions": "The barrier for holes is the channel's valence edge less the insulator's, and that for electrons is the insulator's conduction edge less the channel's. By our own rule, the glass's valence edge passes over one filled level for every 20 anions, which in oxides usually puts it 0.2 to 0.7 eV under the highest, and with nitrogen can put it further. Its conduction edge passes over up to as many empty levels that are spread over fewer than ten atoms.", "run_times": ["r²SCAN and HSE06 on the channel's crystal in our DFT code (8 atoms): 64 s on 16 vCPUs (AMD EPYC).", "melt, quench and vibrations of the glass with PET-MAD, 6 runs (112 atoms): 1,870 to 2,284 s each on 4 vCPUs (AMD EPYC).", "r²SCAN relaxation of the glass in our DFT code, 6 runs (112 atoms): 133 to 741 s each on 16 vCPUs (AMD EPYC).", "levels of the glass in our DFT code, once with HSE06 and twice with dielectric-dependent PBE0, 6 runs (112 atoms): 326 to 710 s each on 16 vCPUs (AMD EPYC, Intel Xeon).", "melt and quench of the insulator on the channel with PET-MAD, 10 runs (268 atoms): 1,091 to 1,712 s each on 16 vCPUs (AMD EPYC).", "r²SCAN relaxation of the stack in our DFT code, 10 runs (268 atoms): 513 to 1,572 s each on 16 vCPUs (AMD EPYC, Intel Xeon)."]}